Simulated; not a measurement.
{"property": "formation energy of a vacancy, by several methods", "host": "InGaZnO4", "host_structure": "ordered crystalline", "defect": "neutral vacancy of O, on that one of its 4 unlike sites whose bonds in r²SCAN's perfect crystal are about Ga 1.94, In 2.21, In 2.21, In 2.23 Å", "charge": 0, "unpaired_electrons": 0, "definition": "The energy to take one atom of O out of the crystal and into half a free O₂ molecule in its triplet, which each method calculates in a box of 11 Å at Γ, with no empirical correction. The vacancy was relaxed from one slightly shaken start, and no other form or spin was sought. The neutral state needn't be the stable one.", "in_every_method": "The structures are r²SCAN's, in fixed supercells on the host's r²SCAN lattice, and the other methods' values are at those. A method shares the doubts of those that it builds on. There is no zero-point, thermal or spin–orbit term, and the two functionals have no added dispersion term. The values are for supercells with no spin polarisation, and a state with opposite moments on two parts of the defect can be lower.", "check_against_measurements": "The measured energies are few and unsure, and were converted to these references. Those of O vacancies are in MgO, SrO, BaO, Cu₂O and ThO₂, where ThO₂'s is of an ionised vacancy, and the methods agree far better with each other than with MgO's, BaO's and ThO₂'s. Those of F centres are in CsCl, CsBr and CsI.", "methods": [{"method": "r²SCAN", "program": "dft", "how": "Plane-wave PAW DFT at 520 eV, in 252 sites. The structures were relaxed with one mean-value k-point, and the value is from single points with 2×2×2 k-points.", "known_error": "It missed 5 measured O vacancies by 0.98 eV on average (at worst 1.89 too low), and 3 F centres by 0.27.", "formation_energy_eV": 4.81}, {"method": "HSE06", "program": "dft", "how": "r²SCAN's value, plus the change from r²SCAN to HSE06 in self-consistent single points, in 84 sites at 520 eV with 2×2×2 k-points.", "known_error": "It missed 5 measured O vacancies by 1.25 eV on average (at worst 2.31 too low), and 3 F centres by 0.53.", "formation_energy_eV": 4.6}, {"method": "RPA+ on r²SCAN's orbitals", "program": "dft", "how": "r²SCAN's value, plus the change from r²SCAN to exact exchange with random-phase correlation and a local short-range correction, evaluated once on r²SCAN's orbitals. That is for the whole cell of 84 sites at 500 eV, without the cores' correlation, at the one k-point (½, ½, 0).", "known_error": "It missed 5 measured O vacancies by 0.90 eV on average (at worst 1.82 too low), and 3 F centres by 0.13.", "formation_energy_eV": 5.04, "each_run_with_its_scf": ["22.3 minutes on 32 vCPUs, with 22 GiB", "19.9 minutes on 32 vCPUs, with 23 GiB", "0.5 minutes on 32 vCPUs, with 3 GiB"]}, {"method": "RPA+ on HSE06's orbitals", "program": "dft", "how": "HSE06's value, plus the change from HSE06 to exact exchange with random-phase correlation and a local short-range correction, evaluated once on HSE06's orbitals. That is for the whole cell of 84 sites at 500 eV, without the cores' correlation, at the one k-point (½, ½, 0).", "known_error": "It missed 5 measured O vacancies by 0.86 eV on average (at worst 1.76 too low), and 3 F centres by 0.12.", "formation_energy_eV": 5.09, "each_run_with_its_scf": ["26.2 minutes on 32 vCPUs, with 33 GiB", "28.6 minutes on 32 vCPUs, with 35 GiB", "1.1 minutes on 32 vCPUs, with 3 GiB"]}, {"method": "CCSD(T) embedded in RPA+", "program": "dft", "how": "The value in RPA+ on HSE06's orbitals, plus the change when coupled cluster with singles, doubles and perturbative triples replaces it for 48 electrons on and around 1 O, 1 Ga and 3 In in the perfect crystal, and for the same region with its defect, in the same cell and at the same k-point. It keeps about 8 to 11 virtual natural orbitals for each occupied one, with an MP2 correction for more. The rest of the crystal stays in RPA+. The molecule is wholly in CCSD(T).", "known_error": "It missed 5 measured O vacancies by 0.84 eV on average (at worst 1.71 too low), and 3 F centres by 0.05. More virtual orbitals raised MgO's by 0.03 eV, but a Schottky pair's in NaCl by 0.27. No larger region was tried, and it could move a value by tenths of an eV.", "formation_energy_eV": 5.24, "each_run_with_its_scf_and_rpa": ["52.0 minutes on 32 vCPUs, with 33 GiB", "55.7 minutes on 32 vCPUs, with 35 GiB", "1.1 minutes on 32 vCPUs, with 3 GiB", "3.3 minutes on 32 vCPUs, with 8 GiB"]}], "warnings_in_those_runs": {"correlation_precision": "With these settings, the correlated method runs partly below double precision."}, "structures": {"about": "r²SCAN's places in the smaller cell, in Å, of the atoms near the change, in the perfect crystal and then with each defect. A star marks CCSD(T)'s region.", "unit_cell_ang": [[0.0, -3.296, 0.0], [-5.758, 0.0, 0.0], [2.003, 0.0, -8.598]], "supercell_ang": [[3.755, 0.0, 8.598], [-5.758, 9.887, 0.0], [-5.758, -9.887, 0.0]], "atoms": ["O* 0.00 0.00 0.00 → absent", "Ga* 0.00 0.00 -1.94 → 0.02 0.00 -2.11", "In* 0.95 1.65 1.13 → 0.93 1.57 1.05", "In* 0.95 -1.65 1.13 → 0.93 -1.58 1.05", "In* -1.93 0.00 1.13 → -1.93 0.00 1.16", "O 0.92 1.65 -2.14 → 0.91 1.63 -2.06", "O 0.92 -1.65 -2.14 → 0.91 -1.64 -2.06", "O -1.85 0.00 -2.25 → -1.82 0.00 -2.17", "O -0.95 -1.65 2.14 → -0.96 -1.66 2.15", "O -0.95 1.65 2.14 → -0.96 1.66 2.15", "O 1.90 0.00 2.26 → 1.97 0.00 2.26", "O 2.85 1.65 0.12 → 2.87 1.65 0.09", "O 2.85 -1.65 0.12 → 2.87 -1.65 0.09", "O 0.00 -3.30 0.00 → -0.02 -3.31 0.00", "O 0.00 3.30 0.00 → -0.02 3.30 0.00"]}, "run_times": ["r²SCAN relaxation of the crystal, in the DFT code (14 atoms): 30 s on 16 vCPUs (AMD EPYC).", "r²SCAN relaxation, in the DFT code, 3 runs (2 to 251 atoms): 8 to 121 s each on 16 vCPUs (AMD EPYC).", "r²SCAN single point, in the DFT code, 5 runs (2 to 252 atoms): 11 to 232 s each on 16 vCPUs (AMD EPYC).", "HSE06 single point, in the DFT code, 3 runs (2 to 84 atoms): 15 to 95 s each on 16 vCPUs (AMD EPYC).", "RPA+ single point on r²SCAN's orbitals, in the DFT code, 2 runs (83 to 84 atoms): 1,196 to 1,338 s each on 32 vCPUs (AMD EPYC).", "RPA+ single point, in the DFT code, 2 runs (2 atoms): 34 to 67 s each on 32 vCPUs (Intel Xeon).", "RPA+ single point on HSE06's orbitals, in the DFT code, 2 runs (83 to 84 atoms): 1,577 to 1,715 s each on 32 vCPUs (AMD EPYC).", "CCSD(T) within RPA+ single point on HSE06's orbitals, in the DFT code, 2 runs (83 to 84 atoms): 3,125 to 3,343 s each on 32 vCPUs (AMD EPYC).", "CCSD(T) within RPA+ single point, in the DFT code (2 atoms): 201 s on 32 vCPUs (Intel Xeon)."]}